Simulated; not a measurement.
{"formula": "La2AuGa4Al3", "space_group": "P-4m2", "property": "plasma frequency and Fermi velocity", "method": {"name": "r²SCAN", "program": "The DFT code and BoltzTraP2 26.3.1", "known_error": "In our tests on 28 metals, its plasma frequencies missed the measured ones by 13% in the median and were mostly too high, most of all in the magnets Fe and FeSn, at 1.7 and 2.6 times the measured."}, "notes": ["BoltzTraP2 interpolated the bands from 11836 irreducible k-points. The sums over the Fermi surface are at 300 K, without spin–orbit coupling. The plasma frequency is Drude's, unscreened. All electrons are taken to have one mean free path λ, which isn't calculated. Correlations that make electrons heavier are left out."], "values": {"plasma_frequency_eV": 3.18, "rms_fermi_velocity_1e5_m_per_s": 5.84, "resistivity_times_mean_free_path_1e-16_ohm_m2": 31.5, "lowest_plasma_frequency_eV": 1.87, "highest_plasma_frequency_eV": 3.67, "resistivity_times_mean_free_path_along_best_axis_1e-16_ohm_m2": 24.9, "resistivity_times_mean_free_path_along_worst_axis_1e-16_ohm_m2": 68.2}, "structure": {"cell": {"a": 4.378, "c": 10.68}, "sites": [["La", "2g", 0, 0.5, 0.2512], ["Au", "1a", 0, 0, 0], ["Ga", "1c", 0.5, 0.5, 0.5], ["Ga", "1d", 0, 0, 0.5], ["Ga", "2g", 0, 0.5, 0.8641], ["Al", "1b", 0.5, 0.5, 0], ["Al", "2g", 0, 0.5, 0.6305]], "relaxed_in": "r²SCAN", "starting_structure": "a calculated one from the Alexandria database"}, "ground_state": {"method": "r²SCAN", "program": "dft", "energy_above_hull_meV_per_atom": 73, "magnetic_order": "none"}, "notes_on_the_results": {"notes": ["The plasma frequency is 3.67 eV in the ab plane and 1.87 along c, with a root mean square of 3.18. On their own k-mesh, these sums have 0.23 states per eV and atom at the Fermi level.", "The resistivity times λ is 24.9 × 10⁻¹⁶ Ω m² in the ab plane and 68.2 along c, with a harmonic mean of 31.5."]}, "run_times": {"this_property": ["r²SCAN single point with band energies (10 atoms, 256 k-points, bands at 50 k-points): 30 s on 4 vCPUs (AMD EPYC).", "r²SCAN single point with band energies, 19 runs (10 atoms, 256 k-points): from 11 s (bands at 105 k-points) to 79 s (bands at 1,650 k-points) on 16 vCPUs, summing to 13 min.", "BoltzTraP2, band interpolation and Boltzmann transport, 5 runs (10 atoms): from 3 s (4 bands, 50 irreducible k-points) to 23 s (5 bands, 1,650 irreducible k-points) on 4 vCPUs (AMD EPYC), summing to 47 s.", "BoltzTraP2, band interpolation and Boltzmann transport, 2 runs (10 atoms, 5 bands): 89 s (4,356 irreducible k-points) and 11 min (11,836 irreducible k-points) on 32 vCPUs.", "Together these used 10 vCPU-hours."]}}